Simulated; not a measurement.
{"formula": "ZrW2O8", "space_group": "P-3m1", "property": "band gap", "method": {"name": "HSE06, without phonons or spin–orbit coupling, but for the values that name the coupling", "program": "dft"}, "notes": ["HSE06's band edges were sought on its k-mesh, at points where the ground state's bands lie at or near their edges, and where its own levels pointed to a narrower gap. So a place that symmetry doesn't fix is usually taken from those bands, and is only rough.", "The change that spin–orbit coupling makes to the gap is from HSE06 made self-consistent with it.", "Coordinates of k are in the reciprocal axes of the conventional cell."], "caution": "The crystal's structure or ground state is in some doubt; see the notes after the results.", "values": {"band_gap_eV": 5.04, "gap_type": "indirect", "valence_top_at": "near k = (0, 0.29, 0.14)", "conduction_bottom_at": "Γ", "least_direct_gap_eV": 5.1, "least_direct_gap_at": "Γ", "band_gap_with_spin_orbit_eV": 4.97, "gap_type_with_spin_orbit": "direct, or nearly so", "least_direct_gap_with_spin_orbit_eV": 4.97}, "measured": ["Measured on Zr(WO4)2 (P213): band gap 4.0 eV.", "Measured on ZrW2O8 (P213): band gap 4.0 eV (powder)."], "structure": {"cell": {"a": 5.955, "c": 5.417}, "sites": [["Zr", "1a", 0, 0, 0], ["W", "2d", "1/3", "2/3", 0.3132], ["O", "2d", "1/3", "2/3", 0.631], ["O", "6i", 0.1675, 0.8325, 0.2133]], "relaxed_in": "r²SCAN+rVV10", "starting_structure": "a calculated one from the Alexandria database"}, "ground_state": {"method": "r²SCAN+rVV10", "program": "dft", "energy_above_hull_meV_per_atom": 82, "band_gap_eV": 4.01, "band_gap_with_spin_orbit_eV": 3.92, "magnetic_order": "none"}, "notes_on_the_results": {"notes": ["The remaining notes are on the crystal's structure and ground state.", "The crystal's relaxation moved far from the starting structure.", "Another structure of this formula, one built by analogy with a form of ZrMo₂O₈, in space group C2/m, lies 20 meV per atom below the crystal."], "on_the_method": {"known_error": "In our tests on 35 oxides of early transition metals to which it gave over 4 eV, HSE06's gap was always wider than the measured one, mostly an edge of absorption, by 1.0 eV on average."}}, "run_times": {"this_property": ["HSE06 single point with band energies, 2 runs (11 atoms, bands at 1 k-point): 10 s (3×3×3 k-mesh) and 15 s (48 k-points) on 16 vCPUs (AMD EPYC).", "HSE06+SOC single point with band energies (11 atoms, 3×3×3 k-mesh, bands at 1 k-point): 56 s on 16 vCPUs (AMD EPYC).", "Together these used 22 vCPU-minutes."]}}